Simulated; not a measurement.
{"formula": "GeV4Te4S4", "space_group": "F-43m", "property": "a calculation that gave no result", "of": {"calculation": "the phonons' Boltzmann equation", "settings": {"functional": "r2SCAN", "temperature": 300, "grain": 100}}, "method": {"name": "the phonons' Boltzmann equation, for the crystal as relaxed in r²SCAN", "program": "dft"}, "notes": ["The remaining notes are on the crystal's structure and ground state.", "r²SCAN can choose the wrong magnetic order, or give one to a crystal that really has none."], "caution": "The crystal's structure or ground state is in some doubt; see the notes after the results.", "structure": {"cell": {"a": 10.773}, "sites": [["Ge", "4a", 0, 0, 0], ["V", "16e", 0.402, 0.402, 0.402], ["Te", "16e", 0.1372, 0.1372, 0.1372], ["S", "16e", 0.6158, 0.6158, 0.6158]], "relaxed_in": "r²SCAN", "starting_structure": "a calculated one, made by putting other elements into a structure from the Materials Project or the Crystallography Open Database and relaxing it with the learned potential PET-OMat"}, "ground_state": {"method": "r²SCAN", "program": "dft", "energy_above_hull_meV_per_atom": 68, "magnetic_order": "antiferromagnetic"}, "notes_on_the_results": {"notes": ["The conductivity isn't settled, since in 10 of the 15 pairs of displaced supercells the electrons settled with other magnetic moments than the crystal's at rest.", "The remaining notes are on the crystal's structure and ground state.", "In its magnetic order, a distortion strains the crystal by up to 1.1% and shifts atoms by up to 0.02 Å, which is averaged out in the structure that is given.", "The ground state's band edges weren't searched for again with spin–orbit coupling, so its gap with that may be too wide.", "Calculated moments can open a gap as narrow as this crystal's in one that is really a metal, as r²SCAN's do in TaSe₂, though a real gap may also be wider."]}, "run_times": {"this_calculation": ["Drawing of randomly displaced supercells: 1 s on 4 vCPUs (AMD EPYC).", "r²SCAN single point, 33 runs (spin-polarised): from 2.8 min (78 atoms, 16 k-points) to 19 min (130 atoms, 12 k-points) on 16 vCPUs, summing to 4.2 h.", "r²SCAN single point (130 atoms, 16 k-points, spin-polarised): 35 min on 32 vCPUs (AMD EPYC).", "Together these used 85 vCPU-hours."]}}